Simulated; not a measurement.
{"formula": "Ca2TeSe", "space_group": "R-3m", "property": "Bader charges", "method": {"name": "r²SCAN+rVV10, with Bader's analysis of the density", "program": "our DFT code", "known_error": "In our tests on over 100 crystals, our DFT code's and VASP's mean charges of an element differed by 0.01 e in the median, and by about 0.3 e at most, in perchlorates, where our DFT code's match a calculation with all the electrons."}, "notes": ["A Bader charge is not an oxidation state: in a salt it's usually smaller, and in an alloy it also counts how the atoms share the space.", "Our own script averages the atoms' charges, and gives any maximum of the density on a bond between two like atoms of a non-metal or metalloid to those atoms.", "The values leave out spin–orbit coupling.", "The remaining notes are on the crystal's structure and ground state.", "The gap in r²SCAN+rVV10 is typically 20 to 30% too narrow, by our tests.", "With spin–orbit coupling a gap in r²SCAN+rVV10 is usually too narrow, so it needn't be nearer the real one than the gap without."], "values": {"mean_charges_e": {"Ca": 1.49, "Te": -1.45, "Se": -1.52}, "mean_basin_volumes_Å3": {"Ca": 14.3, "Te": 46.6, "Se": 39.9}}, "structure": {"cell": {"a": 4.328, "c": 21.281}, "sites": [["Ca", "6c", 0, 0, 0.2445], ["Te", "3a", 0, 0, 0], ["Se", "3b", 0, 0, 0.5]], "relaxed_in": "r²SCAN+rVV10", "starting_structure": "a calculated one from the Alexandria database"}, "ground_state": {"method": "r²SCAN+rVV10", "program": "our DFT code", "energy_above_hull_meV_per_atom": 21, "magnetic_order": "none"}, "run_times": {"this_property": ["Our DFT code, r²SCAN+rVV10 single point with Bader charges (4 atoms, 392 k-points): 8 s on 4 vCPUs (AMD EPYC)."]}}